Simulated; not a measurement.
{"property": "how strain changes a hop's barrier", "host": "hcp Ru", "formula": "Ru", "defect": "Nb on a site of Ru paired with a vacancy of Ru", "symbol": "Nb_Ru–v_Ru", "method": "Plane-wave PAW DFT, in a supercell of 96 sites with 4×4×4 k-points, Methfessel–Paxton smearing of 0.2 eV and the defect's own symmetry, at 0 K and without vibrations, dispersion or spin–orbit coupling. The starts are the lowest form and the highest saddle of the lowest path for long-range travel that a search with elastic bands had found in r²SCAN, without strain and with an older build. That path keeps the vacancy within 3.8 Å of the guest. PBEsol relaxed the atoms to 0.005 eV/Å without strain, and to 0.01 at each strain of the series. The saddle, to twice those forces, came from a minimum-mode search on 2×2×2 k-points that tested its curvature and order once but not its ends, and was mostly followed by relaxations across that mode and our own Newton steps along it. r²SCAN and RPBE each moved the atoms again, without strain. Each method has its own lattice and elastic constants, and its cutoff's middle is 390 eV in PBEsol, 450 eV in r²SCAN and 390 eV in RPBE. Each relaxed cell was searched for lower electronic states of that symmetry. A strained one starts from the unstrained structure and magnetic order, so another form may come lower under strain. Dipoles come from the stress less the perfect supercell's, averaged over the defect's own symmetry.", "known_error": "This kind missed its check against measurements. The main methods missed five measured migration volumes, all small and four of them in metals, by 93% of their mean size on average, and one in its sign. PBEsol came within 15% on average of ten activation volumes of diffusion in Cu, Ag, Au and Al, but those are mostly the vacancy's formation. Five interstitials' anisotropies at rest in bcc metals came within 4% on average, though four were measured only as one range. No compound or saddle's anisotropy was checked. The k-mesh suits the barrier and the migration volume, in which its error mostly cancels, but is coarse for each state's own relaxation volume and dipole. ", "definitions": "Strain and stress are positive in tension. The conventional cell's a lies along x and its b in the plane of x and y, and tensors are listed as xx, yy, zz, yz, xz and xy. The elastic dipole is minus the formation energy's slope in the strain, with the atoms' chemical potentials fixed. The relaxation volume is that energy's slope in the pressure, where 1 Å³ is 6.24 meV/GPa. It's the crystal's change of volume at a fixed number of sites. An atom's listed neighbours are only its nearest, and may leave out bonds that are over about a tenth longer. So these volumes and the series leave out the new site that a vacancy's atom may take elsewhere, which its formation volume and enthalpy would include. The barrier is the saddle's energy over the lowest form's, which needn't lie beside it, and leaves out the defect's formation. The migration dipole is the saddle's less the mean over the lowest form's orientations, and a positive migration volume means that pressure raises the barrier. Under biaxial strain the crystal is a film on the named plane with a free face, and under uniaxial stress a bar along the named direction with free sides, both by linear elasticity. Slopes are for the printed orientation under each equivalent plane or direction. The series takes at each sign the one that lowers the energy most, as if the defect could turn, and does so for the form and the saddle separately, so it gives the easiest copy of this hop, which needn't be enough for long-range travel. The barrier's slopes hold only while a strain splits the lowest form's orientations by less than kT.", "notes": ["In this host the slopes under biaxial strain or uniaxial stress may depend on the k-mesh. In three of eight repeats on a finer k-mesh in non-cubic metals, a single defect's slope under biaxial strain or uniaxial stress moved by 12 to 17%, while its volume held.", "Another form lay within 0.15 eV of the lowest, and could fall below it under strain."], "host_crystal": {"space_group": "P6_3/mmc", "a_b_c_Å": {"PBEsol": [2.691, 2.691, 4.247], "r²SCAN": [2.704, 2.704, 4.262], "RPBE": [2.734, 2.734, 4.312]}, "volume_per_atom_Å3": {"PBEsol": 13.32, "r²SCAN": 13.49, "RPBE": 13.96}, "bulk_modulus_GPa": {"PBEsol": 347, "r²SCAN": 338, "RPBE": 296}, "elastic_constants_in_PBEsol_GPa": {"C11": 630, "C12": 203, "C13": 189, "C33": 711, "C44": 209, "C66": 214}}, "lowest_form": {"structure_in_PBEsol": {"point_group_within_0.04_Å": "m", "in_words": "One Nb has 11 Ru at 2.61 to 2.79 Å, and lies 0.16 Å from a site of Ru, which in the perfect crystal has 12 neighbours at a mean 2.66 Å. A site of Ru, which in the perfect crystal has 12 neighbours at a mean 2.66 Å, is empty, with 1 Nb at 2.47 Å and 11 Ru at 2.60 to 2.73 Å from its middle.", "nearest_atoms_Å": ["Nb -0.63 0.37 -1.00", "Ru 0.63 -1.88 3.11", "Ru 1.95 0.40 3.11", "Ru -0.72 2.00 1.04", "Ru -2.10 -0.38 1.04", "Ru -0.69 0.40 3.12", "Ru 0.66 -1.93 -1.14", "Ru 2.00 0.40 -1.14", "Ru 1.97 1.95 1.00", "Ru -0.71 -2.68 1.00", "Ru 1.97 -2.69 1.00", "Ru 3.31 -0.36 1.00", "Ru 0.65 -0.38 -3.28", "Ru 0.66 2.76 -1.12", "Ru -2.06 -1.95 -1.12", "Ru -0.71 1.96 -3.24", "Ru -2.05 -0.37 -3.24", "Ru -2.07 2.76 -1.12", "Ru -3.42 0.42 -1.12"]}, "Bader_charges_and_volumes_in_PBEsol": "Nb +1.18 e and 12.7 Å³", "elastic_dipole_eV": {"PBEsol": [-1.3, -1.5, -0.1, 1.4, -2.5, -0.1], "r²SCAN": [-0.8, -0.9, 0.3, 1.4, -2.4, -0.1], "RPBE": [-0.7, -0.8, 0.4, 1.3, -2.2, -0.1]}, "relaxation_volume_Å3": {"PBEsol": -0.5, "r²SCAN": -0.3, "RPBE": -0.2}}, "saddle": {"structure_in_PBEsol": {"point_group_within_0.04_Å": "1", "in_words": "One Nb has 12 Ru at 2.62 to 2.80 Å, and lies on a site of Ru, which in the perfect crystal has 12 neighbours at a mean 2.66 Å. One Ru lies between the sites, with 4 Ru at 2.39 to 2.52 Å. A site of Ru, which in the perfect crystal has 12 neighbours at a mean 2.66 Å, is empty, with 1 Nb at 2.56 Å and 10 Ru at 2.59 to 2.89 Å from its middle. A site of Ru, which in the perfect crystal has 12 neighbours at a mean 2.66 Å, is empty, with 11 Ru at 2.56 to 2.87 Å from its middle.", "nearest_atoms_Å": ["Nb -0.45 1.42 -1.54", "Ru 0.08 -0.39 0.53", "Ru -2.03 0.74 0.54", "Ru 0.88 -0.93 2.75", "Ru 0.90 -0.96 -1.71", "Ru 2.23 -1.70 0.52", "Ru -1.80 -0.94 -1.56", "Ru -1.78 -0.91 2.59", "Ru -0.48 1.40 2.60", "Ru 2.15 1.42 2.62", "Ru -0.50 -3.19 -1.60", "Ru -0.51 -3.20 2.63", "Ru -0.50 3.01 0.54", "Ru 2.20 1.42 -1.61", "Ru 3.52 0.66 0.52", "Ru 0.83 -3.99 0.52", "Ru -0.48 2.98 -3.74", "Ru -1.84 0.65 -3.72", "Ru 0.88 0.64 -3.77", "Ru -3.19 -1.69 0.52"]}, "Bader_charges_and_volumes_in_PBEsol": "Nb +1.16 e and 12.2 Å³; Ru +0.01 e and 16.0 Å³", "elastic_dipole_eV": {"PBEsol": [5.7, 2.5, 7.1, 0.0, -1.8, -4.6], "r²SCAN": [6.4, 3.7, 7.4, 0.1, -1.7, -4.2], "RPBE": [5.9, 3.1, 7.1, 0.1, -1.6, -4.1]}, "relaxation_volume_Å3": {"PBEsol": 2.3, "r²SCAN": 2.7, "RPBE": 2.8}}, "hop": {"largest_moves_between_its_ends": "Ru by (1.4, 2.3, 0.0) Å", "barrier_eV": {"PBEsol": 2.51, "r²SCAN": 2.45, "RPBE": 2.24}, "migration_dipole_eV": {"PBEsol": [7.1, 3.9, 7.2, 0.0, -1.8, -4.6], "r²SCAN": [7.3, 4.6, 7.1, 0.1, -1.7, -4.2], "RPBE": [6.6, 3.8, 6.6, 0.1, -1.6, -4.1]}, "migration_volume_Å3": {"PBEsol": 2.8, "r²SCAN": 3.0, "RPBE": 3.1}, "slopes_of_the_barrier": {"meV_per_%_of_biaxial_strain": {"(0 0 1)": {"PBEsol": -72, "r²SCAN": -80, "RPBE": -70}}, "meV_per_%_of_strain_under_uniaxial_stress": {"[1 0 0]": {"PBEsol": -46, "r²SCAN": -46, "RPBE": -44}, "[1 1 0]": {"PBEsol": 34, "r²SCAN": 25, "RPBE": 27}, "[0 1 0]": {"PBEsol": -67, "r²SCAN": -67, "RPBE": -62}}}, "classical_rates_with_an_assumed_prefactor_of_1e13_per_s": {"at_400_°C": {"log10_of_hops_per_s": {"PBEsol": -5.8, "r²SCAN": -5.4, "RPBE": -3.8}, "factor_at_1_GPa_of_pressure": {"PBEsol": 0.74, "r²SCAN": 0.73, "RPBE": 0.72}, "range_of_the_methods_in_decades": 2.0}}}, "agreement_of_the_methods": "Each of the defect's volumes and slopes has 3 methods. Of the 6 that aren't close to zero, they agree on every sign, and their range is a median 11% of the largest size.", "series_in_PBEsol": {"hydrostatic_pressure": {"volume_change_%": [-1.5, 0.0, 1.5], "pressure_GPa": [5.41, 0.0, -5.01], "lowest_form": {"mean_distance_from_Nb_to_its_11_nearest_Ru_Å": [2.692, 2.707, 2.721], "mean_distance_from_an_empty_site_of_Ru_to_its_neighbours_Å": [2.628, 2.645, 2.663]}, "saddle": {"mean_distance_from_Nb_to_its_12_nearest_Ru_Å": [2.701, 2.715, 2.73], "mean_distance_from_an_empty_site_of_Ru_to_its_neighbours_less_any_that_has_left_its_site_Å": [2.667, 2.683, 2.699]}, "barrier_eV": [2.596, 2.505, 2.415]}, "biaxial_strain_on_(0 0 1)": {"strain_%": [-2.0, -1.0, 0.0, 1.0, 2.0], "stress_GPa": [-16.55, -7.79, 0.0, 6.87, 12.88], "volume_change_per_unit_strain": 1.47, "lowest_form": {"mean_distance_from_Nb_to_its_11_nearest_Ru_Å": [2.675, 2.691, 2.707, 2.723, 2.739], "mean_distance_from_an_empty_site_of_Ru_to_its_neighbours_Å": [2.614, 2.63, 2.645, 2.661, 2.677]}, "saddle": {"mean_distance_from_Nb_to_its_12_nearest_Ru_Å": [2.687, 2.701, 2.715, 2.73, 2.745], "mean_distance_from_an_empty_site_of_Ru_to_its_neighbours_less_any_that_has_left_its_site_Å": [2.657, 2.669, 2.683, 2.696, 2.709]}, "barrier_eV": [2.62, 2.57, 2.505, 2.427, 2.338]}, "uniaxial_stress_along_[1 0 0]_unless_another_is_named": {"strain_%": [-1.0, 0.0, 1.0], "stress_GPa": [-5.65, 0.0, 5.15], "volume_change_per_unit_strain": 0.54, "lowest_form": {"direction": ["[1 1 0]", null, "[1 0 0]"], "mean_distance_from_Nb_to_its_11_nearest_Ru_Å": [2.702, 2.707, 2.713], "mean_distance_from_an_empty_site_of_Ru_to_its_neighbours_Å": [2.639, 2.645, 2.651]}, "saddle": {"direction": ["[1 1 0]", null, "[0 1 0]"], "mean_distance_from_Nb_to_its_12_nearest_Ru_Å": [2.71, 2.715, 2.723], "mean_distance_from_an_empty_site_of_Ru_to_its_neighbours_less_any_that_has_left_its_site_Å": [2.679, 2.683, 2.688]}, "barrier_eV": [2.471, 2.505, 2.435]}}, "run_times": ["PBEsol relaxation and search for lower states of the perfect supercell, in the DFT code (96 atoms): 56 s on 32 vCPUs (AMD EPYC).", "PBEsol relaxation and search for lower states, in the DFT code (95 atoms): 900 s on 32 vCPUs (Intel Xeon).", "PBEsol relaxations and searches for lower states under strain of the perfect supercell, in the DFT code, 5 runs (96 atoms): 111 to 219 s each on 32 vCPUs (AMD EPYC).", "PBEsol relaxations and searches for lower states under strain, in the DFT code, 3 runs (95 atoms): 825 to 2,040 s each on 32 vCPUs (AMD EPYC, Intel Xeon).", "PBEsol saddle search, in the DFT code (95 atoms): 524 s on 32 vCPUs (AMD EPYC).", "PBEsol saddle search and search for lower states, in the DFT code (95 atoms): 415 s on 32 vCPUs (AMD EPYC).", "PBEsol saddle searches and searches for lower states under strain, in the DFT code, 3 runs (95 atoms): 790 to 2,383 s each on 32 vCPUs (AMD EPYC).", "r²SCAN relaxation and search for lower states of the perfect supercell, in the DFT code (96 atoms): 87 s on 32 vCPUs (AMD EPYC).", "r²SCAN relaxation and search for lower states, in the DFT code (95 atoms): 1,190 s on 32 vCPUs (AMD EPYC).", "r²SCAN saddle search and search for lower states, in the DFT code (95 atoms): 1,383 s on 32 vCPUs (AMD EPYC).", "RPBE relaxation and search for lower states of the perfect supercell, in the DFT code (96 atoms): 60 s on 32 vCPUs (AMD EPYC).", "RPBE relaxation and search for lower states, in the DFT code (95 atoms): 592 s on 32 vCPUs (AMD EPYC).", "RPBE saddle search and search for lower states, in the DFT code (95 atoms): 542 s on 32 vCPUs (Intel Xeon)."]}